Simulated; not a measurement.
{"formula": "PtGeSe", "space_group": "Pca2_1", "property": "point defect", "of": {"defect": "Se vacancy"}, "method": {"name": "r²SCAN supercell at one k-point, searched from several starting structures in PBEsol, corrected for its size, and set against HSE06's band edges", "program": "VASP 6.6.1, with our DFT code for the band edges and the permittivity, and pydefect 0.10.1 for the correction", "known_error": "Seven anion vacancies' levels were 0.6 eV from measured ones on average; formation energies were 0.5 eV off for Schottky and Frenkel pairs, nearly all in halides, and a like calculation of neutral oxygen vacancies was 0.8 eV off."}, "notes": ["Charges from +2 to −2 were calculated, in a supercell of 48 atoms whose images lie 10.5 Å apart. There, at one mean-value k-point, away from Γ, VASP relaxed 14 defect structures with PBEsol, and then, with r²SCAN, the best at each charge that the defect held. A relaxation stops, often at its first step in the second functional, once it is predicted to gain under 4 meV more in the first or 8 meV in the second, and that gain is counted. One that runs out of steps may have up to 50 meV left. The size correction (after Kumagai and Oba) uses a static permittivity of 23 to 26 by axis."], "values": {"host_band_gap_eV": 0.85, "stable_charges": null, "transition_levels": [{"charges": "+2/0", "above_valence_band_eV": null, "below_conduction_band_eV": null}], "formation_energy_with_fermi_level_at_valence_band_top_eV": {"+2": 0.96, "+1": 1.63, "0": 2.16}, "formation_energy_with_fermi_level_in_mid_gap_eV": 1.82, "growth_for_these_energies": {"favours_the_defect": "most", "chemical_potentials_from_elements_at_0_K_eV": {"Se": -0.91}, "in_equilibrium_with": ["solid PtGe from the Materials Project"]}, "opposite_growth": {"chemical_potentials_from_elements_at_0_K_eV": {"Se": -0.16}, "in_equilibrium_with": ["solid GeSe₂ from the Materials Project", "solid PtSe₂ from the Materials Project"], "adds_to_formation_energy_eV": 0.75}, "capture_of_a_carrier": {"charge_before": 0, "captures": "hole", "zero_phonon_line_eV": 0.52, "relaxation_energy_eV": 0.13, "mean_phonon_energy_meV": 15, "huang_rhys_factor": null, "classical_barrier_to_nonradiative_capture_eV": null, "emission_peak_if_radiative_eV": 0.4, "emission_width_at_300_K_eV": 0.2}}, "structure": {"cell": {"a": 6.054, "b": 6.111, "c": 6.025}, "sites": [["Pt", "4a", -0.0095, 0.2605, 0], ["Ge", "4a", 0.1177, 0.6253, 0.1212], ["Se", "4a", 0.1166, 0.1368, 0.3886]], "relaxed_in": "r²SCAN", "starting_structure": "a measured one from the Crystallography Open Database"}, "ground_state": {"method": "r²SCAN", "program": "our DFT code", "energy_above_hull_meV_per_atom": 0, "magnetic_order": "none"}, "notes_on_the_results": {"notes": ["Aligned by the mean electrostatic potential, HSE06's valence-band top lies 0.16 eV below r²SCAN's, and its conduction-band bottom 0.08 eV above r²SCAN's, whose gap is 0.61 eV with the supercell's settings. These values leave out spin–orbit coupling, which hardly changes the ground state's gap. Unless it is said below, a deep level stays put while those edges move, so its depth changes by that edge's shift.", "At a charge of 0, its nearest Ge (at first 2.47 Å away) moves about 0.2 Å inwards, and its 3 nearest Pt (at first 2.58 to 2.60 Å away) move about 0.05 Å outwards. At a charge of +2, its nearest Ge (at first 2.47 Å away) moves about 0.25 Å outwards, and its 3 nearest Pt (at first 2.58 to 2.60 Å away) move about 0.1 Å outwards.", "At a charge of 0 the defect can capture a hole from the valence-band top, which frees 0.52 eV. The atoms then move, by 3.3 amu^½ Å in mass-weighted distance, and give 0.13 eV to phonons, so the emission peaks at 0.40 eV. By the forces that set off that motion, the phonons' mean energy is 15 meV. That makes the band 0.10 eV wide at half its height in the cold, and 0.20 eV at 300 K. The classical barrier to capture and the Huang–Rhys factor are too sensitive to the small forces that were left on the initial structure to be given. Any error in HSE06's gap passes into these energies. This capture is at the level (+1/0), 0.52 eV above the valence-band top and 0.33 eV below the conduction-band bottom. That isn't among the levels above, since the state at a charge of +1 misses being stable by 0.07 eV where it comes nearest. In that state, with one unpaired electron, its nearest Ge (at first 2.47 Å away) moves about 0.15 Å outwards, and its 3 nearest Pt (at first 2.58 to 2.60 Å away) move about 0.1 Å outwards. Stiff modes rule the phonons' mean energy, so a Huang–Rhys factor made from it would be a lower bound. In our tests in GaN, this method's emission peaks were 0.15 to 0.9 eV too low.", "This method gives each carrier all of its band edge's move from r²SCAN to HSE06, or none of it, though a carrier may really take a part. Carriers in a wide orbital are given all of it, which raises the calculated state by 0.1 eV at a charge of +1, and may be too much. That leaves the list of stable charges and the level (+2/0) unsettled.", "These numbers aren't settled, and are only for information. The charges that came out stable are +2 and 0. Counted from the valence-band top, the runs put the level (+2/0) at 0.60 eV.", "The remaining notes are on the crystal's structure and ground state.", "At its size, the gap in r²SCAN is typically 20 to 40% too narrow, by our tests, and can be under half the real one."]}, "run_times": {"this_property": ["Our DFT code, HSE06 single point with band energies (12 atoms, 5×5×5 k-mesh, bands at 6 k-points): 4.4 min on 16 vCPUs (AMD EPYC).", "Our DFT code, HSE06 single point (12 atoms, 5×5×5 k-mesh): 2.8 min on 16 vCPUs (AMD EPYC).", "Our DFT code, r²SCAN single point with band energies (12 atoms, 5×5×5 k-mesh, bands at 4 k-points): 18 s on 4 vCPUs (AMD EPYC).", "Our DFT code, r²SCAN DFPT Γ-point phonons, permittivity and Born charges with their ground state (12 atoms, 96 k-points, 8×8×8 k-mesh for the density and further k-points of its own for the field's response): 3.2 min on 16 vCPUs (AMD EPYC).", "pydefect, finite-size charge corrections, 15 runs: 2 to 3 s each on 4 vCPUs (AMD EPYC), summing to 37 s.", "Its runs, timed or not, include those on the perfect crystal, and any on an element, but not those behind its hull of competing phases."]}}